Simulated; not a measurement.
{"formula": "ScFe2Si2", "space_group": "Pbcm", "property": "shifts of the vibrations at Γ with pressure", "method": {"name": "harmonic modes at Γ, from force constants by displacements in r²SCAN, in cells with 1% less and more volume, with the shape and atoms relaxed, in the same magnetic order", "program": "The DFT code, with our own scripts for the modes and their slopes", "known_error": "We haven't tested a magnet's slopes against measurement, but in 14 insulators without moments, half of 62 measured slopes, all under 10 cm⁻¹ per GPa, were met within 0.4."}, "notes": ["A Grüneisen parameter is −d ln ν/d ln V, and a slope is that times the frequency over the bulk modulus, both at zero pressure and 0 K.", "In our tests, two codes' Grüneisen parameters differed by up to 0.15 for lines above 170 cm⁻¹, and mostly by up to 0.4 for those from 90 to 150, and none under 90 was compared. For a line near 90 cm⁻¹ that pressure softens fast, they were −5.9 and −4.4.", "Polar modes are taken at their transverse frequencies.", "The remaining notes are on the crystal's structure and ground state.", "r²SCAN can choose the wrong magnetic order, or give one to a crystal that really has none."], "caution": "The crystal's structure or ground state is in some doubt; see the notes after the results.", "structure": {"cell": {"a": 7.457, "b": 7.073, "c": 4.99}, "sites": [["Sc", "4d", 0.2458, 0.0954, 0.25], ["Fe", "4c", 0.6154, 0.25, 0], ["Fe", "4d", 0.114, 0.4883, 0.25], ["Si", "4c", 0.9501, 0.25, 0], ["Si", "4d", 0.4148, 0.4498, 0.25]], "relaxed_in": "r²SCAN", "starting_structure": "a measured one from the Crystallography Open Database"}, "values": {"highest_mode_slope_cm-1_per_GPa": 5.5, "highest_mode_gruneisen_parameter": 1.64, "least_gruneisen_parameter_of_modes_from_50_cm-1": 0.9, "modes": [{"frequency_cm-1": 139, "symmetry": "B1u", "allowed_in": "infrared", "gruneisen_parameter": 1.1, "slope_cm-1_per_GPa": 1.1, "kinetic_energy_and_motion": "Fe 70%, Si 30%"}, {"frequency_cm-1": 139, "symmetry": "B2u", "allowed_in": "infrared", "gruneisen_parameter": 1.5, "slope_cm-1_per_GPa": 1.5, "kinetic_energy_and_motion": "Fe 66%, Si 24%"}, {"frequency_cm-1": 151, "symmetry": "B3g", "allowed_in": "Raman", "gruneisen_parameter": 1.1, "slope_cm-1_per_GPa": 1.1, "kinetic_energy_and_motion": "Si 38%, Sc 36%, Fe 26%"}, {"frequency_cm-1": 152, "symmetry": "B2g", "allowed_in": "Raman", "gruneisen_parameter": 1.6, "slope_cm-1_per_GPa": 1.6, "kinetic_energy_and_motion": "Fe 39%, Sc 34%, Si 27%"}, {"frequency_cm-1": 155, "symmetry": "B2g", "allowed_in": "Raman", "gruneisen_parameter": 1.3, "slope_cm-1_per_GPa": 1.4, "kinetic_energy_and_motion": "Fe 77%"}, {"frequency_cm-1": 161, "symmetry": "B1g", "allowed_in": "Raman", "gruneisen_parameter": 1.4, "slope_cm-1_per_GPa": 1.5, "kinetic_energy_and_motion": "Sc 72%"}, {"frequency_cm-1": 175, "symmetry": "B3u", "allowed_in": "infrared", "gruneisen_parameter": 1.44, "slope_cm-1_per_GPa": 1.7, "kinetic_energy_and_motion": "Sc 61%, Fe 26%"}, {"frequency_cm-1": 176, "symmetry": "Au", "allowed_in": "neither Raman nor infrared", "gruneisen_parameter": 0.9, "slope_cm-1_per_GPa": 1.1, "kinetic_energy_and_motion": "Sc 38%, Fe 33%, Si 28%"}, {"frequency_cm-1": 179, "symmetry": "Ag", "allowed_in": "Raman", "gruneisen_parameter": 2.15, "slope_cm-1_per_GPa": 2.6, "kinetic_energy_and_motion": "Fe 88%"}, {"frequency_cm-1": 196, "symmetry": "Ag", "allowed_in": "Raman", "gruneisen_parameter": 1.28, "slope_cm-1_per_GPa": 1.7, "kinetic_energy_and_motion": "Sc 67%, Si 23%"}, {"frequency_cm-1": 197, "symmetry": "B2u", "allowed_in": "infrared", "gruneisen_parameter": 1.39, "slope_cm-1_per_GPa": 1.9, "kinetic_energy_and_motion": "Fe 55%, Sc 32%"}, {"frequency_cm-1": 203, "symmetry": "Au", "allowed_in": "neither Raman nor infrared", "gruneisen_parameter": 1.15, "slope_cm-1_per_GPa": 1.6, "kinetic_energy_and_motion": "Fe 82%, Si 16%"}, {"frequency_cm-1": 206, "symmetry": "B2u", "allowed_in": "infrared", "gruneisen_parameter": 1.55, "slope_cm-1_per_GPa": 2.2, "kinetic_energy_and_motion": "Sc 58%, Fe 31%"}, {"frequency_cm-1": 209, "symmetry": "B2g", "allowed_in": "Raman", "gruneisen_parameter": 1.42, "slope_cm-1_per_GPa": 2.0, "kinetic_energy_and_motion": "Si 98%"}, {"frequency_cm-1": 211, "symmetry": "Ag", "allowed_in": "Raman", "gruneisen_parameter": 1.71, "slope_cm-1_per_GPa": 2.5, "kinetic_energy_and_motion": "Sc 55%, Fe 24%, Si 21%"}, {"frequency_cm-1": 214, "symmetry": "B1u", "allowed_in": "infrared", "gruneisen_parameter": 1.42, "slope_cm-1_per_GPa": 2.1, "kinetic_energy_and_motion": "Si 52%, Sc 27%, Fe 21%"}, {"frequency_cm-1": 218, "symmetry": "B1g", "allowed_in": "Raman", "gruneisen_parameter": 1.68, "slope_cm-1_per_GPa": 2.5, "kinetic_energy_and_motion": "Fe 80%, Si 19%"}, {"frequency_cm-1": 230, "symmetry": "B2g", "allowed_in": "Raman", "gruneisen_parameter": 1.4, "slope_cm-1_per_GPa": 2.2, "kinetic_energy_and_motion": "Fe 88%"}, {"frequency_cm-1": 232, "symmetry": "B1u", "allowed_in": "infrared", "gruneisen_parameter": 1.51, "slope_cm-1_per_GPa": 2.4, "kinetic_energy_and_motion": "Fe 78%, Si 19%"}, {"frequency_cm-1": 234, "symmetry": "B3u", "allowed_in": "infrared", "gruneisen_parameter": 2.13, "slope_cm-1_per_GPa": 3.4, "kinetic_energy_and_motion": "Fe 55%, Sc 37%"}, {"frequency_cm-1": 234, "symmetry": "B3g", "allowed_in": "Raman", "gruneisen_parameter": 1.39, "slope_cm-1_per_GPa": 2.2, "kinetic_energy_and_motion": "Fe 74%"}, {"frequency_cm-1": 239, "symmetry": "Au", "allowed_in": "neither Raman nor infrared", "gruneisen_parameter": 1.41, "slope_cm-1_per_GPa": 2.3, "kinetic_energy_and_motion": "Fe 67%, Sc 18%"}, {"frequency_cm-1": 239, "symmetry": "B1g", "allowed_in": "Raman", "gruneisen_parameter": 1.66, "slope_cm-1_per_GPa": 2.7, "kinetic_energy_and_motion": "Fe 80%, Sc 19%"}, {"frequency_cm-1": 247, "symmetry": "B1u", "allowed_in": "infrared", "gruneisen_parameter": 1.33, "slope_cm-1_per_GPa": 2.2, "kinetic_energy_and_motion": "Fe 66%, Si 17%, Sc 17%"}, {"frequency_cm-1": 247, "symmetry": "B1g", "allowed_in": "Raman", "gruneisen_parameter": 1.75, "slope_cm-1_per_GPa": 3.0, "kinetic_energy_and_motion": "Fe 48%, Sc 42%"}, {"frequency_cm-1": 248, "symmetry": "B2g", "allowed_in": "Raman", "gruneisen_parameter": 1.47, "slope_cm-1_per_GPa": 2.5, "kinetic_energy_and_motion": "Fe 64%, Sc 31%"}, {"frequency_cm-1": 249, "symmetry": "Ag", "allowed_in": "Raman", "gruneisen_parameter": 1.67, "slope_cm-1_per_GPa": 2.8, "kinetic_energy_and_motion": "Fe 74%, Sc 16%"}, {"frequency_cm-1": 254, "symmetry": "B3g", "allowed_in": "Raman", "gruneisen_parameter": 1.56, "slope_cm-1_per_GPa": 2.7, "kinetic_energy_and_motion": "Fe 79%, Si 19%"}, {"frequency_cm-1": 268, "symmetry": "B2u", "allowed_in": "infrared", "gruneisen_parameter": 1.64, "slope_cm-1_per_GPa": 3.0, "kinetic_energy_and_motion": "Sc 54%, Fe 41%"}, {"frequency_cm-1": 270, "symmetry": "B1g", "allowed_in": "Raman", "gruneisen_parameter": 1.78, "slope_cm-1_per_GPa": 3.3, "kinetic_energy_and_motion": "Fe 54%, Sc 42%"}, {"frequency_cm-1": 274, "symmetry": "B1g", "allowed_in": "Raman", "gruneisen_parameter": 1.66, "slope_cm-1_per_GPa": 3.1, "kinetic_energy_and_motion": "Fe 86%"}, {"frequency_cm-1": 274, "symmetry": "B3u", "allowed_in": "infrared", "gruneisen_parameter": 1.7, "slope_cm-1_per_GPa": 3.2, "kinetic_energy_and_motion": "Fe 56%, Sc 39%"}, {"frequency_cm-1": 276, "symmetry": "B2u", "allowed_in": "infrared", "gruneisen_parameter": 2.07, "slope_cm-1_per_GPa": 3.9, "kinetic_energy_and_motion": "Fe 93%"}, {"frequency_cm-1": 281, "symmetry": "Au", "allowed_in": "neither Raman nor infrared", "gruneisen_parameter": 1.87, "slope_cm-1_per_GPa": 3.6, "kinetic_energy_and_motion": "Si 84%, Fe 16%; stretches Fe–Si"}, {"frequency_cm-1": 285, "symmetry": "Ag", "allowed_in": "Raman", "gruneisen_parameter": 1.49, "slope_cm-1_per_GPa": 2.9, "kinetic_energy_and_motion": "Fe 76%"}, {"frequency_cm-1": 294, "symmetry": "B3g", "allowed_in": "Raman", "gruneisen_parameter": 1.91, "slope_cm-1_per_GPa": 3.8, "kinetic_energy_and_motion": "Si 77%, Fe 20%; stretches Fe–Si"}, {"frequency_cm-1": 297, "symmetry": "B3u", "allowed_in": "infrared", "gruneisen_parameter": 1.71, "slope_cm-1_per_GPa": 3.5, "kinetic_energy_and_motion": "Fe 64%, Si 26%; stretches Fe–Si"}, {"frequency_cm-1": 319, "symmetry": "Ag", "allowed_in": "Raman", "gruneisen_parameter": 1.58, "slope_cm-1_per_GPa": 3.4, "kinetic_energy_and_motion": "Si 84%; stretches Fe–Si"}, {"frequency_cm-1": 322, "symmetry": "B1u", "allowed_in": "infrared", "gruneisen_parameter": 1.43, "slope_cm-1_per_GPa": 3.1, "kinetic_energy_and_motion": "Si 64%, Sc 31%"}, {"frequency_cm-1": 332, "symmetry": "B2g", "allowed_in": "Raman", "gruneisen_parameter": 1.64, "slope_cm-1_per_GPa": 3.7, "kinetic_energy_and_motion": "Si 57%, Fe 22%, Sc 21%; stretches Fe–Si"}, {"frequency_cm-1": 336, "symmetry": "B3g", "allowed_in": "Raman", "gruneisen_parameter": 1.87, "slope_cm-1_per_GPa": 4.3, "kinetic_energy_and_motion": "Si 52%, Sc 48%"}, {"frequency_cm-1": 339, "symmetry": "Au", "allowed_in": "neither Raman nor infrared", "gruneisen_parameter": 1.63, "slope_cm-1_per_GPa": 3.8, "kinetic_energy_and_motion": "Si 56%, Sc 42%"}, {"frequency_cm-1": 351, "symmetry": "B2u", "allowed_in": "infrared", "gruneisen_parameter": 1.45, "slope_cm-1_per_GPa": 3.5, "kinetic_energy_and_motion": "Si 74%, Fe 16%; stretches Fe–Si"}, {"frequency_cm-1": 351, "symmetry": "B1g", "allowed_in": "Raman", "gruneisen_parameter": 1.55, "slope_cm-1_per_GPa": 3.7, "kinetic_energy_and_motion": "Si 81%; stretches Fe–Si"}, {"frequency_cm-1": 361, "symmetry": "B3u", "allowed_in": "infrared", "gruneisen_parameter": 1.39, "slope_cm-1_per_GPa": 3.4, "kinetic_energy_and_motion": "Si 67%, Fe 21%"}, {"frequency_cm-1": 364, "symmetry": "B2u", "allowed_in": "infrared", "gruneisen_parameter": 1.92, "slope_cm-1_per_GPa": 4.8, "kinetic_energy_and_motion": "Si 78%, Fe 22%; stretches Fe–Si"}, {"frequency_cm-1": 365, "symmetry": "B3u", "allowed_in": "infrared", "gruneisen_parameter": 1.59, "slope_cm-1_per_GPa": 4.0, "kinetic_energy_and_motion": "Si 76%; stretches Fe–Si"}, {"frequency_cm-1": 365, "symmetry": "Ag", "allowed_in": "Raman", "gruneisen_parameter": 1.67, "slope_cm-1_per_GPa": 4.2, "kinetic_energy_and_motion": "Si 68%, Sc 28%; stretches Fe–Si"}, {"frequency_cm-1": 383, "symmetry": "B1g", "allowed_in": "Raman", "gruneisen_parameter": 1.88, "slope_cm-1_per_GPa": 4.9, "kinetic_energy_and_motion": "Si 91%; stretches Fe–Si"}, {"frequency_cm-1": 405, "symmetry": "B1u", "allowed_in": "infrared", "gruneisen_parameter": 1.24, "slope_cm-1_per_GPa": 3.4, "kinetic_energy_and_motion": "Si 92%; stretches Fe–Si"}, {"frequency_cm-1": 425, "symmetry": "B2g", "allowed_in": "Raman", "gruneisen_parameter": 1.26, "slope_cm-1_per_GPa": 3.6, "kinetic_energy_and_motion": "Si 89%; stretches Fe–Si"}, {"frequency_cm-1": 426, "symmetry": "B3u", "allowed_in": "infrared", "gruneisen_parameter": 1.49, "slope_cm-1_per_GPa": 4.3, "kinetic_energy_and_motion": "Si 78%, Fe 16%; stretches Fe–Si"}, {"frequency_cm-1": 431, "symmetry": "B1g", "allowed_in": "Raman", "gruneisen_parameter": 1.54, "slope_cm-1_per_GPa": 4.5, "kinetic_energy_and_motion": "Si 80%, Fe 16%; stretches Fe–Si"}, {"frequency_cm-1": 432, "symmetry": "B2u", "allowed_in": "infrared", "gruneisen_parameter": 1.45, "slope_cm-1_per_GPa": 4.3, "kinetic_energy_and_motion": "Si 77%, Fe 17%; stretches Fe–Si"}, {"frequency_cm-1": 440, "symmetry": "Ag", "allowed_in": "Raman", "gruneisen_parameter": 1.51, "slope_cm-1_per_GPa": 4.5, "kinetic_energy_and_motion": "Si 77%; stretches Fe–Si"}, {"frequency_cm-1": 483, "symmetry": "B2u", "allowed_in": "infrared", "gruneisen_parameter": 1.83, "slope_cm-1_per_GPa": 6.0, "kinetic_energy_and_motion": "Si 90%; stretches Fe–Si"}, {"frequency_cm-1": 494, "symmetry": "B1g", "allowed_in": "Raman", "gruneisen_parameter": 1.64, "slope_cm-1_per_GPa": 5.5, "kinetic_energy_and_motion": "Si 92%; stretches Fe–Si"}], "bulk_modulus_GPa": 146, "percent_change_of_axes_for_1_percent_of_volume": {"a": 0.34, "b": 0.28, "c": 0.38}}, "ground_state": {"method": "r²SCAN", "program": "dft", "energy_above_hull_meV_per_atom": 0, "magnetic_order": "antiferromagnetic"}, "notes_on_the_results": {"notes": ["A separate calculation of its harmonic spectrum, by frozen waves, found no imaginary mode at its own wavevectors.", "The remaining notes are on the crystal's structure and ground state.", "Calculated moments can open a gap as narrow as this crystal's in one that is really a metal, as r²SCAN's do in TaSe₂, though a real gap may also be wider."]}, "run_times": {"this_property": ["r²SCAN relaxation in a fixed cell, 6 runs (20 atoms, 144 k-points, spin-polarised): from 38 s (1 step) to 87 s (5 steps) on 16 vCPUs (AMD EPYC), summing to 6.1 min.", "r²SCAN finite-difference Γ-point phonons with their ground state, 3 runs (20 atoms, 144 k-points, spin-polarised): 23 to 27 min each on 16 vCPUs (AMD EPYC), summing to 74 min.", "Together these used 21 vCPU-hours."]}}